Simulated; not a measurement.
{"title": "A matched pair for the selective deposition of HfO₂: Hf(NMe₂)₄, with Si(nPr)(OMe)₃ as the inhibitor, on W(110) and on AlN", "precursor": "Hf(NMe₂)₄ [tetrakis(dimethylamido)hafnium]", "inhibitor": "Si(nPr)(OMe)₃ [trimethoxy(propyl)silane]", "co-reactant": "H₂O [water]", "series": ["Selective deposition: Hf(NMe₂)₄ [tetrakis(dimethylamido)hafnium], after each inhibitor, on two surfaces. The first is bare W(110), and the second is AlN(0001), with NH₂ on three in four of the top Al atoms and NH₃ on the rest", "Selective deposition: Hf(NMe₂)₄ [tetrakis(dimethylamido)hafnium], after Si(nPr)(OMe)₃ [trimethoxy(propyl)silane], on two surfaces. The first is bare W(110), and the second is each member in turn"], "method": "Plane-wave PAW DFT, on periodic slabs. Learned potentials quenched any glass and proposed the poses and paths, and r²SCAN+rVV10 refined the lowest, so it gives the structures, bond lengths and charges. The other functionals' energies are single points on those structures, with hybrids only where the slab has a gap. A lower pose or path may exist, and only a few sorts of first reaction were searched. On a layer those were up to three sorts at what is left of the surface, and one attack on the inhibitor.", "known_errors": "Such calculations failed our test of whether they predict a measured selectivity. A kinetic rule, which we fixed beforehand, turned their energies into a call of growth on one surface, on the other, or with no selectivity. It was right for 22 of 50 published cases (44%), where always saying “no selectivity” is right for 25. Of the 25 selective cases it got 6 and had 3 backwards, and it called 9 of the other 25 selective. Where all the functionals agreed it was right for 19 of 38. On 24 further cases it got 11, as does that same guess. This tests the slabs, the energies and that rule together, and says nothing of any one energy's accuracy. The simpler comparisons of rates that are given here weren't tested themselves, and neither they nor the methods' agreement should be read as a forecast of whether or where a film grows. Each surface is one small, ideal patch, which is taken to stay as it is. A rate is that of the most reactive site that was found, however scarce, so a face with few such sites can seem as reactive as one with many. Steps, grain boundaries, dirt, later reactions, the precursor's decomposition in the gas and the growth of nuclei are left out, so a ratio of first steps' rates isn't a film's selectivity. This method's transition states missed our check against measurements: r²SCAN+rVV10 put 18 of 19, mostly of small molecules on silicon and metals, lower against the gas than experiments do, and was off by 0.38 eV on average (76% of their mean size, or 3.7 decades in a rate at 250 °C), and rev-vdW-DF2 by 0.30 eV (59%). A second check judged r²SCAN+rVV10's mean errors by pass marks that we fixed beforehand. Its measurements are mostly of small molecules, and its desorptions mostly of weakly bound ones, near 200 K. The 55 free-energy barriers to desorption from metals were 22% off, mostly too high, which passes, but is no better than guessing one value for all (rev-vdW-DF2 was 30% off, mostly too low, and misses). Without Au and Ag r²SCAN+rVV10's error is 32%, which would miss. The 31 on bare oxides and graphite were 18% off, which passes (rev-vdW-DF2 was 29% off, and misses). The 20 prefactors of desorption were 1.5 decades off, mostly too high, which only just passes, but is no better than guessing one value for all. The 16 free-energy barriers to a first reaction on metals were 26% off, mostly too low, which misses (rev-vdW-DF2 was 26% off, mostly too low, and misses). The 14 free-energy barriers to a layer's decomposition on metals were 51% off, mostly too high, which misses, and is no better than guessing one value for all (rev-vdW-DF2 was 50% off, and misses). The worst was four times too high, in a perfect layer that left its fragments no free site, and 3 more layers gave no value. The 10 chances that a precursor reacts at a collision were 4.2 decades off, too high in 8, which misses, and is no better than guessing one value for all (rev-vdW-DF2 was 4.0 decades off, too high in 8, and misses). About half of those references are our estimates from the dose that saturates a face, whereas the calculation is for its best site. The 12 chances that H₂ or CH₄ reacts at a collision with a metal were 1.6 decades off, too high in 12, which passes (rev-vdW-DF2 was 1.0 decades off, too high in 10, and passes). The 43 full layers' densities were 27% off, which misses. On metals the outcome was right for 42 of 43 molecules that react on heating, and 18 of 27 that leave whole, which misses. Another 5 of its slowest cases hadn't ended. No rate was checked for a precursor of Mo, Ru or Hf, on a native oxide, or for any precursor on a layer.", "definitions": "Energies are electronic ones, in eV, with no zero-point term. A binding energy, a top and a reaction energy count from the surface and the molecule apart, and are negative where they lie lower. A reaction's top is its highest saddle, or what stands in for one, and its products may lie higher still. Its barrier is that top above the whole molecule's bound state, as it's given. No barrier was searched between that state and the gas or a path's start, so the desorption barrier is taken as the binding's size. A reaction's values are those of the site where its path was followed, and its product may lie lower at another. A table of the fastest reaction's rates takes each method's own fastest at each temperature. But on a layer each reaction's way in from the gas was followed too, and gives the top where it's the harder step. A layer's loss counts from the intact layer, with any co-reactant apart. It's that of one of the better-held molecules, so a weaker one may go sooner, and the last ones later. A method that has no value for it is given r²SCAN+rVV10's in the fates. Those and the uptakes are a freshly dosed layer's, before any co-reactant. A star marks what is bound to the surface, and ·H a molecule or ligand that has taken up a hydrogen.", "rates": {"about": "Rates are by transition-state theory, from each named method's energies on r²SCAN+rVV10's structures, with a value for each temperature. The spread is the range of the methods' logarithms. rev-vdW-DF2 and optB88-vdW are close kin, so their agreement shows little. Gases are ideal, with their translation, rigid rotation, symmetry number and spin. Calculated vibrations are r²SCAN+rVV10's harmonic ones, of the whole molecule and of the surface's light atoms that it engages. A small imaginary one counts as real, and any under 50 cm⁻¹ is raised to that. Estimated vibrations come from a rule of ours, which turns a gas's rigid motions into soft vibrations and is fitted to calculated ones, so their prefactors are only typical ones. On 919 calculated states, most of them outside that fit, it misses the free energy's thermal part by 12% on average (about 13-fold in a rate at 280 °C), and by far more with bulky ligands, so it's shifted to match a like calculated state where there is one. For a bulky precursor that is bonded or reacting on an insulator's layer, that shift instead comes from fits of ours to how tightly its structure is held, made on about 4,000 calculated states. With each face left out in turn, they miss those states' thermal part by 5% on average (about threefold in a rate at 250 °C). They're less sure in the most crowded states, and at a top that is no saddle. On a conductor's layer the same fits are used, and are less sure, since they were made on insulators. They're corrected there by half of their mean miss on the clean face, for that precursor or else for others. Every site is taken to cover 0.2 nm², to match the calculated one, to ignore its neighbours and to trap each molecule that strikes it while it's empty. Desorption follows from that by detailed balance. “At once” marks a constant over kT/h, about 10¹³ s⁻¹, where this theory fails and no spread is given. A reaction's rate is how fast an unreacted site is converted for good, if that were its only reaction. A product can fall back until its by-product leaves, or until a further step uses it up, which is assumed to take a second. Only the time that a site spends unreacted is counted, so a rate can exceed that step's. A layer's group that leaves as a molecule counts as lost only once it's in the gas. An H atom that splits off an arriving molecule on a metal is assumed not to return. The rate includes the wait for a molecule, so it can't exceed the collisions, and methods that all reach that limit may still differ on the barrier. Tunnelling, other conformers and a weakly bound molecule's free gliding are left out, so the spread isn't the whole error. These are single steps on an ideal face, and not rates of growth.", "celsius": [150, 250, 350], "pressures_Pa": {"precursor": 10, "inhibitor": 100, "co-reactant": 100}}, "surfaces": {"W(110)": {"is": "bare W(110)", "work_function_eV": {"r²SCAN+rVV10": 4.99}}, "AlN": {"is": "AlN(0001), with NH₂ on three in four of the top Al atoms and NH₃ on the rest", "note": "The slab is undoped, so the field of the crystal's spontaneous polarisation isn't screened by carriers. Its lowest empty level lies at its back, which narrows its gap and can take an adsorbate's electron.", "slab's_band_edges_from_the_vacuum_eV": {"r²SCAN+rVV10": {"highest_filled": -5.23, "lowest_empty": -2.34}, "HSE06-D3(BJ)": {"highest_filled": -5.87, "lowest_empty": -2.4}}}}, "precursor_on_the_clean_surfaces": {"W(110)": {"cell": "1.13 nm², 64 atoms before the gas, 3×3 k-points and 510 eV", "whole_molecule": {"held_by": "3 bonds between its Hf and the face's W and 3 bonds between its N and the face's W", "shortest_distances_Å": {"its Hf to the face's W": 2.97, "its N to the face's W": 2.3}, "its_most_stretched_bond": "Hf–N, by 7%", "bader_charge_of_the_bound_molecule_e": -0.37, "binding_energy_eV": {"r²SCAN+rVV10": -4.02, "rev-vdW-DF2": -3.41, "optB88-vdW": -3.36, "spread": "0.66 eV (16%)"}, "vibrations": "calculated", "desorption": {"log10_prefactor_per_second_at_250_C": 23.8, "log10_rate_constant_per_second": {"r²SCAN+rVV10": [-23.7, -14.6, -8.5], "rev-vdW-DF2": [-16.6, -8.8, -3.6], "optB88-vdW": [-15.9, -8.3, -3.2], "spread": [7.8, 6.3, 5.3]}}}, "fastest_reaction_by_r²SCAN+rVV10_at_250_C": {"equation": "Hf(NMe₂)₄ → C₈H₂₃HfN₄* + H*, by C–H scission", "sort": "scission of one of its C–H bonds", "lengths_at_its_top_Å": {"C–H, parting": 1.48}, "bader_charge_of_the_gas's_atoms_at_its_end_e": -1.24, "barrier_eV": {"r²SCAN+rVV10": 0.4, "rev-vdW-DF2": 0.37, "optB88-vdW": 0.44, "spread": "0.07 eV (18%)"}, "top_eV": {"r²SCAN+rVV10": -3.62, "rev-vdW-DF2": -3.04, "optB88-vdW": -2.92, "spread": "0.70 eV (19%)"}, "reaction_energy_eV": {"r²SCAN+rVV10": -4.89, "rev-vdW-DF2": -4.13, "optB88-vdW": -3.96, "spread": "0.93 eV (19%)"}, "vibrations": "calculated", "log10_prefactor_per_second_at_250_C": 13.2}, "log10_rate_of_the_fastest_reaction_per_site_per_second": {"r²SCAN+rVV10": [4.1, 4.1, 4.0], "rev-vdW-DF2": [4.1, 4.1, 4.0], "optB88-vdW": [4.1, 4.1, 4.0], "spread": [0.0, 0.0, 0.0]}, "other_reactions": [{"equation": "Hf(NMe₂)₄ → Hf(NMe₂)₃* + NMe₂*", "doubts": ["Some of these results are doubtful; see the notes after them."], "r²SCAN+rVV10": {"top_eV": -3.58, "reaction_energy_eV": -4.24}, "notes_on_the_results": {"doubts": ["At 250 °C its product mostly falls back.", "One of its bonds parts where no saddle was located, so its saddle is that of another stage."]}}]}, "AlN": {"cell": "1.00 nm², 144 atoms before the gas, 1×1 k-points and 510 eV", "whole_molecule": {"held_by": "no bond or hydrogen bond, going by distances", "shortest_distances_Å": {"its H to the face's H": 2.07}, "bader_charge_of_the_bound_molecule_e": 0.0, "binding_energy_eV": {"r²SCAN+rVV10": -0.78, "rev-vdW-DF2": -0.64, "optB88-vdW": -0.98, "HSE06-D3(BJ)": -0.8, "ωB97M-V": -0.89, "spread": "0.34 eV (44%)"}, "vibrations": "calculated", "desorption": {"log10_rate_constant_per_second": {"r²SCAN+rVV10": [11.8, "at once", "at once"], "rev-vdW-DF2": ["at once", "at once", "at once"], "optB88-vdW": [9.5, 11.5, 12.8], "HSE06-D3(BJ)": [11.6, "at once", "at once"], "ωB97M-V": [10.6, 12.4, "at once"]}}}, "fastest_reaction_by_r²SCAN+rVV10_at_250_C": {"equation": "N–H* + Hf(NMe₂)₄ → N–Hf(NMe₂)₃* + HNMe₂", "doubts": ["Some of these results are doubtful; see the notes after them."], "sort": "exchange of its NMe₂ with the face's N–H", "lengths_at_its_top_Å": {"N–H, parting": 1.39, "H–N, forming": 1.22, "Hf–N, forming": 2.54}, "barrier_eV": {"r²SCAN+rVV10": 0.66, "rev-vdW-DF2": 0.78, "optB88-vdW": 0.77, "HSE06-D3(BJ)": 0.74, "ωB97M-V": 0.71, "spread": "0.12 eV (18%)"}, "top_eV": {"r²SCAN+rVV10": -0.13, "rev-vdW-DF2": 0.14, "optB88-vdW": -0.21, "HSE06-D3(BJ)": -0.06, "ωB97M-V": -0.19, "spread": "0.35 eV (269%)"}, "reaction_energy_with_the_by_product_in_the_gas_eV": {"r²SCAN+rVV10": -1.3, "rev-vdW-DF2": -0.94, "optB88-vdW": -1.22, "HSE06-D3(BJ)": -1.4, "ωB97M-V": -1.63, "spread": "0.69 eV (53%)"}, "desorption_barrier_of_the_by_product_eV": "The products lie under 0.1 eV higher apart than where the path ended, which may be a strained state.", "vibrations": "calculated", "log10_prefactor_per_second_at_250_C": 11.1, "notes_on_the_results": {"doubts": ["A neighbouring proton served, and at the path's end its group hasn't got the reacting group's own in return.", "On its path the molecule comes near its periodic image, so the values include that contact."]}}, "log10_rate_of_the_fastest_reaction_per_site_per_second": {"r²SCAN+rVV10": [-4.1, -4.2, -4.2], "rev-vdW-DF2": [-7.3, -6.7, -6.3], "optB88-vdW": [-2.9, -3.2, -3.4], "HSE06-D3(BJ)": [-4.7, -4.6, -4.6], "ωB97M-V": [-2.8, -3.2, -3.5], "spread": [4.5, 3.5, 2.9]}}}, "inhibitor_on_the_clean_surfaces": {"W(110)": {"cell": "1.13 nm², 64 atoms before the gas, 3×3 k-points and 540 eV", "doubts": ["Some of these results are doubtful; see the notes after them."], "whole_molecule": {"held_by": "2 bonds between its Si and the face's W and 4 bonds between its O and the face's W", "shortest_distances_Å": {"its Si to the face's W": 2.61, "its O to the face's W": 2.15}, "its_most_stretched_bond": "Si–O, by 26%", "bader_charge_of_the_bound_molecule_e": -0.95, "binding_energy_eV": {"r²SCAN+rVV10": -2.41, "rev-vdW-DF2": -2.03, "optB88-vdW": -2.0, "spread": "0.41 eV (17%)"}, "vibrations": "calculated", "desorption": {"log10_prefactor_per_second_at_250_C": 21.8, "log10_rate_constant_per_second": {"r²SCAN+rVV10": [-6.4, -1.0, 2.6], "rev-vdW-DF2": [-1.8, 2.7, 5.8], "optB88-vdW": [-1.5, 3.0, 6.0], "spread": [4.9, 4.0, 3.4]}}}, "fastest_reaction_by_r²SCAN+rVV10_at_250_C": {"equation": "Si(nPr)(OMe)₃ → C₆H₁₅O₃Si* + H*, by C–H scission", "doubts": ["Some of these results are doubtful; see the notes after them."], "sort": "scission of one of its C–H bonds", "lengths_at_its_top_Å": {"C–H, parting": 1.46}, "bader_charge_of_the_gas's_atoms_at_its_end_e": -1.93, "barrier_eV": {"r²SCAN+rVV10": 0.49, "rev-vdW-DF2": 0.49, "optB88-vdW": 0.56, "spread": "0.07 eV (14%)"}, "top_eV": {"r²SCAN+rVV10": -1.93, "rev-vdW-DF2": -1.54, "optB88-vdW": -1.44, "spread": "0.49 eV (25%)"}, "reaction_energy_eV": {"r²SCAN+rVV10": -3.48, "rev-vdW-DF2": -2.91, "optB88-vdW": -2.77, "spread": "0.71 eV (20%)"}, "vibrations": "calculated and estimated", "log10_prefactor_per_second_at_250_C": 13.6, "notes_on_the_results": {"doubts": ["In its product's settled form a further bond (Si–O) is 53% longer than in the gas, and so has all but parted.", "Its reaction energy is that of a lower form of the product, to which no way was calculated."]}}, "log10_rate_of_the_fastest_reaction_per_site_per_second": {"r²SCAN+rVV10": [5.3, 5.3, 5.2], "rev-vdW-DF2": [5.3, 5.3, 5.2], "optB88-vdW": [5.3, 5.3, 5.2], "spread": [0.0, 0.0, 0.0]}, "other_reactions": [{"equation": "Si(nPr)(OMe)₃ → Si(nPr)(OMe)₂* + OMe*", "doubts": ["Some of these results are doubtful; see the notes after them."], "r²SCAN+rVV10": {"top_eV": -2.28, "reaction_energy_eV": -3.14}, "notes_on_the_results": {"doubts": ["Its reaction energy is that of a lower form of the product, to which no way was calculated."]}}], "notes_on_the_results": {"doubts": ["The bound molecule has a bond far longer than in the gas (Si–O, by 26%), so it's only loosely called whole."]}}, "AlN": {"cell": "1.00 nm², 144 atoms before the gas, 1×1 k-points and 540 eV", "whole_molecule": {"held_by": "no bond or hydrogen bond, going by distances", "shortest_distances_Å": {"its O to the face's H": 2.36}, "bader_charge_of_the_bound_molecule_e": -0.02, "binding_energy_eV": {"r²SCAN+rVV10": -0.82, "rev-vdW-DF2": -0.72, "optB88-vdW": -0.99, "HSE06-D3(BJ)": -0.8, "ωB97M-V": -0.91, "spread": "0.27 eV (33%)"}, "vibrations": "calculated", "desorption": {"log10_prefactor_per_second_at_250_C": 18.2, "log10_rate_constant_per_second": {"r²SCAN+rVV10": [9.6, 11.3, 12.4], "rev-vdW-DF2": [10.8, 12.2, "at once"], "optB88-vdW": [7.6, 9.6, 11.0], "HSE06-D3(BJ)": [9.8, 11.5, 12.5], "ωB97M-V": [8.6, 10.4, 11.7], "spread": [3.2, 2.6, null]}}}, "fastest_reaction_by_r²SCAN+rVV10_at_250_C": {"equation": "N–H* + Si(nPr)(OMe)₃ → N–Si(nPr)(OMe)₂* + MeOH", "doubts": ["Some of these results are doubtful; see the notes after them."], "sort": "exchange of its OMe with the face's N–H", "lengths_at_its_top_Å": {"N–H, parting": 1.02, "Si–O, parting": 1.68, "H–O, forming": 1.99, "Si–N, forming": 2.38}, "barrier_eV": {"r²SCAN+rVV10": 2.04, "rev-vdW-DF2": 2.01, "optB88-vdW": 2.07, "HSE06-D3(BJ)": 2.1, "ωB97M-V": 2.13, "spread": "0.12 eV (6%)"}, "top_eV": {"r²SCAN+rVV10": 1.21, "rev-vdW-DF2": 1.29, "optB88-vdW": 1.07, "HSE06-D3(BJ)": 1.29, "ωB97M-V": 1.22, "spread": "0.22 eV (18%)"}, "reaction_energy_with_the_by_product_in_the_gas_eV": {"r²SCAN+rVV10": 0.71, "rev-vdW-DF2": 0.78, "optB88-vdW": 0.63, "HSE06-D3(BJ)": 0.6, "ωB97M-V": 0.61, "spread": "0.18 eV (25%)"}, "the_same_with_the_product_settled_to_a_lower_form_which_the_rates_do_not_use_eV": {"r²SCAN+rVV10": 0.5, "rev-vdW-DF2": 0.55, "optB88-vdW": 0.39, "HSE06-D3(BJ)": 0.37, "ωB97M-V": 0.38, "spread": "0.18 eV (36%)"}, "desorption_barrier_of_the_by_product_eV": {"r²SCAN+rVV10": 0.47, "rev-vdW-DF2": 0.37, "optB88-vdW": 0.48, "HSE06-D3(BJ)": 0.37, "ωB97M-V": 0.45, "spread": "0.11 eV (23%)"}, "vibrations": "calculated", "log10_prefactor_per_second_at_250_C": 9.0, "notes_on_the_results": {"doubts": ["An approximate top stands in for its transition state, so its rate is rough.", "Its saddle is DFT's version of a proposed path's top, and wasn't joined to the reactants and the product, so a higher one may lie on the way."]}}, "log10_rate_of_the_fastest_reaction_per_site_per_second": {"r²SCAN+rVV10": [-19.3, -16.4, -14.5], "rev-vdW-DF2": [-20.2, -17.2, -15.1], "optB88-vdW": [-17.6, -15.1, -13.3], "HSE06-D3(BJ)": [-20.3, -17.2, -15.1], "ωB97M-V": [-19.4, -16.5, -14.5], "spread": [2.7, 2.1, 1.8]}}}, "inhibitor_layers": {"W(110)": {"form": "a layer of SiC₅H₁₃O₂ and CH₂O from Si(nPr)(OMe)₃, held by Si–W and O–W bonds (Si(nPr)(OMe)₃ → SiC₅H₁₃O₂* + CH₂O* + ½ H₂)", "doubts": ["Some of these results are doubtful; see the notes after them."], "molecules_in_the_cell": 3, "molecules_per_nm2": 2.0, "height_Å": 6.3, "bonds_to_the_face_of_its_largest_fragment": {"Si–W": {"for_each_molecule": 1.0, "mean_Å": 2.51}, "O–W": {"for_each_molecule": 2.0, "mean_Å": 2.21}}, "share_of_the_face_hidden_from_above": 0.98, "widest_opening_from_above_Å": 0.8, "widest_opening_with_one_missing_Å": 5.0, "energy_of_adding_the_first_eV": {"r²SCAN+rVV10": -2.94, "rev-vdW-DF2": -2.58, "optB88-vdW": -2.53, "spread": "0.41 eV (14%)"}, "loss_by_heat": {"equation": "C₅H₁₃O₂Si* → C₃H₇* + C₂H₆O₂Si*", "doubts": ["Some of these results are doubtful; see the notes after them."], "top_eV": {"r²SCAN+rVV10": 1.56, "rev-vdW-DF2": 1.5, "optB88-vdW": 1.53, "spread": "0.06 eV (4%)"}, "reaction_energy_eV": {"r²SCAN+rVV10": 1.3, "rev-vdW-DF2": 1.28, "optB88-vdW": 1.33, "spread": "0.05 eV (4%)"}, "vibrations": "estimated", "notes_on_the_results": {"doubts": ["By r²SCAN+rVV10 at 250 °C its product mostly falls back, so its rate of crossing is an upper limit on its decomposing by this path.", "A stretch of its way has no located saddle, and a higher one may lie there.", "Its top has no imaginary vibration among the atoms that were moved, so it's very flat, or needs more of the face to move.", "In C₅H₁₃O₂Si* → C₃H₇* + C₂H₆O₂Si* nothing was followed to the gas. Its products lie where the path ended, which may be far above their lowest places. So the molecule may decompose nearly as fast as it crosses that top.", "Its molecules also rest on the face by a fully bonded N, O or S. Scissions at that atom weren't searched, so the layer may go far sooner than this."]}}, "notes_on_the_results": {"doubts": ["The program warned of the cell with 4 molecules (density in vacuum)."]}}, "AlN": {"no_layer": "No layer was built, since by r²SCAN+rVV10 the whole molecule leaves within a second even at 100 °C, and no reaction that was found would leave a lasting product within an hour at 1 kPa and up to 400 °C."}}, "precursor_on_a_full_layer": {"W(110)": {"note": "These take the layer as given, though r²SCAN+rVV10 doesn't show it to stay at 350 °C.", "cell": "1.48 nm², with 159 atoms in the slab and its layer, 2×2 k-points and a cutoff of 540 eV", "doubts": ["Some of these results are doubtful; see the notes after them."], "whole_molecule": {"held_by": "no bond or hydrogen bond, going by distances", "shortest_distances_Å": {"its H to an inhibitor's H": 2.02}, "height_of_its_Hf_above_the_undisturbed_layer's_highest_heavy_atom_Å": 1.0, "bader_charge_of_the_bound_molecule_e": 0.01, "binding_energy_eV": {"r²SCAN+rVV10": -0.89, "rev-vdW-DF2": -0.74, "optB88-vdW": -1.1, "spread": "0.36 eV (40%)"}, "vibrations": "estimated", "desorption": {"log10_prefactor_per_second_at_250_C": 19.1, "log10_rate_constant_per_second": {"r²SCAN+rVV10": [9.8, 11.6, 12.8], "rev-vdW-DF2": [11.7, "at once", "at once"], "optB88-vdW": [7.4, 9.6, 11.1], "spread": [4.3, null, null]}}}, "fastest_reaction_by_r²SCAN+rVV10_at_250_C": {"equation": "Hf(NMe₂)₄ → C₈H₂₃HfN₄* + H*, by C–H scission", "doubts": ["Some of these results are doubtful; see the notes after them."], "sort": "scission of one of its C–H bonds", "lengths_at_its_top_Å": {"C–H, parting": 1.59}, "barrier_eV": {"r²SCAN+rVV10": 1.41, "rev-vdW-DF2": 1.51, "optB88-vdW": 1.54, "spread": "0.13 eV (9%)"}, "top_eV": {"r²SCAN+rVV10": 0.51, "rev-vdW-DF2": 0.78, "optB88-vdW": 0.45, "spread": "0.33 eV (65%)"}, "vibrations": "estimated", "log10_prefactor_per_second_at_250_C": 10.4, "notes_on_the_results": {"doubts": ["By r²SCAN+rVV10 at 250 °C its H could return within a second, so its rate holds only if that H is carried off.", "Its saddle wasn't followed down to the reactants and the products.", "The search moved inhibitors by up to 2.5 Å across the face, and the energies include that. No barrier to those moves was calculated, so the layer may block more than this shows."]}}, "log10_rate_of_the_fastest_reaction_per_site_per_second": {"r²SCAN+rVV10": [-9.7, -8.8, -8.1], "rev-vdW-DF2": [-12.8, -11.3, -10.3], "optB88-vdW": [-8.8, -8.1, -7.6], "spread": [4.0, 3.2, 2.7]}, "other_reactions": [{"equation": "Hf(NMe₂)₄ → Hf(NMe₂)₃* + NMe₂*", "doubts": ["Some of these results are doubtful; see the notes after them."], "r²SCAN+rVV10": {"top_eV": 0.8}, "notes_on_the_results": {"doubts": ["At 250 °C its product mostly falls back.", "The search moved inhibitors by up to 2.8 Å across the face, and the energies include that. No barrier to those moves was calculated, so the layer may block more than this shows."]}}, {"equation": "[CH₂O]* + Hf(NMe₂)₄ → NMe₂* + [CH₂O]Hf(NMe₂)₃*, where the inhibitor's group is in square brackets", "doubts": ["Some of these results are doubtful; see the notes after them."], "r²SCAN+rVV10": {"top_eV": 1.34}, "notes_on_the_results": {"doubts": ["At 250 °C its product mostly falls back.", "Its saddle wasn't followed down to the reactants and the products."]}}], "notes_on_the_results": {"doubts": ["The search moved inhibitors by up to 2.4 Å across the face, and the energies include that. No barrier to those moves was calculated, so the layer may block more than this shows."]}}}, "precursor_on_a_layer_with_one_molecule_missing": {"W(110)": {"note": "These take the layer as given, though r²SCAN+rVV10 doesn't show it to stay at 350 °C.", "cell": "1.48 nm², with 134 atoms in the slab and its layer, 2×2 k-points and a cutoff of 540 eV", "not_searched": ["No further reaction was searched, since in the learned potential the precursor reacts freely with the face itself."], "whole_molecule": {"held_by": "bonding of its Hf to an inhibitor's O and bonding of its N to the face's W", "shortest_distances_Å": {"its N to the face's W": 2.31, "its Hf to an inhibitor's O": 2.3}, "height_of_its_Hf_above_the_undisturbed_layer's_highest_heavy_atom_Å": -1.4, "bader_charge_of_the_bound_molecule_e": -0.02, "binding_energy_eV": {"r²SCAN+rVV10": -1.97, "rev-vdW-DF2": -1.56, "optB88-vdW": -1.9, "spread": "0.41 eV (21%)"}, "vibrations": "estimated", "desorption": {"log10_prefactor_per_second_at_250_C": 23.6, "log10_rate_constant_per_second": {"r²SCAN+rVV10": [0.1, 4.6, 7.6], "rev-vdW-DF2": [5.0, 8.6, 11.0], "optB88-vdW": [1.0, 5.3, 8.2], "spread": [4.9, 4.0, 3.4]}}}, "fastest_reaction_by_r²SCAN+rVV10_at_250_C": {"equation": "Hf(NMe₂)₄ → C₈H₂₃HfN₄* + H*, by C–H scission", "sort": "scission of one of its C–H bonds", "lengths_at_its_top_Å": {"C–H, parting": 1.47}, "barrier_eV": {"r²SCAN+rVV10": 0.39, "rev-vdW-DF2": 0.39, "optB88-vdW": 0.46, "spread": "0.07 eV (18%)"}, "top_eV": {"r²SCAN+rVV10": -1.58, "rev-vdW-DF2": -1.17, "optB88-vdW": -1.43, "spread": "0.41 eV (26%)"}, "reaction_energy_eV": {"r²SCAN+rVV10": -3.08, "rev-vdW-DF2": -2.47, "optB88-vdW": -2.65, "spread": "0.61 eV (20%)"}, "vibrations": "estimated", "log10_prefactor_per_second_at_250_C": 13.1, "notes_on_the_results": {"doubts": ["The search met a form of the layer that lies 0.20 eV below the one that it was given, and its energies count from that."]}}, "log10_rate_of_the_fastest_reaction_per_site_per_second": {"r²SCAN+rVV10": [4.1, 4.1, 4.0], "rev-vdW-DF2": [4.1, 4.1, 3.3], "optB88-vdW": [4.1, 4.1, 4.0], "spread": [0.0, 0.0, 0.7]}, "notes_on_the_results": {"doubts": ["The search met a form of the layer that lies 0.20 eV below the one that it was given, and its energies count from that."]}}}, "comparison": {"about": "These are calculated steps on ideal slabs, and no forecast of whether or where a film grows, even where the methods agree. A rule that we built on such steps called 22 of 50 published cases of selective deposition rightly (44%), where always saying “no selectivity” gets 25. What follows comes from the same states as the rates above. The precursor's uptake is how often an empty site gains it for at least a second. Where the bound molecule stays that long, every collision is assumed to count, less any that a calculated saddle before that state turns back. Otherwise it's the collisions times the chance of its likeliest reaction that leaves its central atom there. It has a range where a product can fall back or carry that atom off, or where the whole molecule, if it ignored its neighbours, would fill most sites but leaves within a second, as the further step that uses that state up takes a second or no time. Where r²SCAN+rVV10 has a by-product leave within that second, its calculated exit is the further step, and gives no range. By our own criterion the inhibitor stays where a lone molecule takes the layer's form within 100 s at 100 Pa, and then can't return to the gas within a second. A form that loses an H to a metal, or an acidic one to a bare metallic nitride's N or a metal's adsorbed O (whose hop to the metal is assumed), stays instead unless it's over 0.2 eV uphill in free energy, with that H adsorbed or gone as H₂ at 0.1 Pa, and always where we lack the H's energy. The layer is then taken to be complete, unless heat removes one of its molecules, or takes one over the top of a scission on a metal (other than a β hydrogen's), within a second, which may only thin it, and the precursor then has no rate. Nor has it where a form that wouldn't last crosses such a top, or loses one of two fragments other than H, sooner than it returns to the gas. Otherwise, where no form stays the surface is taken to be clean, though a few molecules may still break there, and where only another form does, whose layer wasn't calculated, the precursor has no rate. A layer is full by our own cut-off on what a further molecule gains, and a missing molecule's site is as it was before the inhibitor came. Further bonds, cross-links and reactions of a molecule's leftover ligands are left out, and only a few sorts of loss were searched. A form that has given off a by-product is assumed not to return, though on a hydroxylated oxide it might, by taking a neighbouring OH's proton.", "the_inhibitor's_fate": {"W(110)": {"note": "These leave out a possible way of decomposing, which wasn't searched.", "r²SCAN+rVV10": ["stays unless it decomposes", "stays unless it decomposes", "may decompose"], "rev-vdW-DF2": ["stays unless it decomposes", "stays unless it decomposes", "may decompose"], "optB88-vdW": ["stays unless it decomposes", "stays unless it decomposes", "may decompose"]}, "AlN": {"r²SCAN+rVV10": ["reacts too slowly to stay", "reacts too slowly to stay", "reacts too slowly to stay"], "rev-vdW-DF2": ["reacts too slowly to stay", "reacts too slowly to stay", "reacts too slowly to stay"], "optB88-vdW": ["reacts too slowly to stay", "reacts too slowly to stay", "reacts too slowly to stay"], "HSE06-D3(BJ)": ["reacts too slowly to stay", "reacts too slowly to stay", "reacts too slowly to stay"], "ωB97M-V": ["reacts too slowly to stay", "reacts too slowly to stay", "reacts too slowly to stay"]}}, "log10_of_the_precursor's_uptake_on_W(110)_over_that_on_AlN": {"without the inhibitor": {"r²SCAN+rVV10": [8.2, 8.2, 8.2], "rev-vdW-DF2": [11.4, 10.8, 10.4], "optB88-vdW": [7.1, 7.3, 7.4], "spread": [4.3, 3.5, 3.0]}}, "at_250_C": {"the inhibitor": "By r²SCAN+rVV10, on W(110) the inhibitor stays unless it decomposes, and on AlN it reacts too slowly to stay. On W(110) heat breaks up a better-held molecule of the layer in very roughly 10^2 s (C₅H₁₃O₂Si* → C₃H₇* + C₂H₆O₂Si*, +1.3 eV), though its fragments lie so high, where its path ended, that they would nearly always rejoin. What that leaves can differ from the calculated gap. On W(110) the layer may decompose far sooner than calculated, by a scission that wasn't searched. On W(110) each of its molecules keeps a reactive group on its Si, whose further reactions are left out. On W(110) no rate is given for the layer's loss by H₂O.", "without the inhibitor": "By r²SCAN+rVV10, on W(110) the precursor binds by 4.0 eV and stays, and is assumed to be taken up at every collision, which is an upper limit, as any barrier on its way in is left out. On AlN the precursor is taken up by reacting (N–H* + Hf(NMe₂)₄ → N–Hf(NMe₂)₃* + HNMe₂), at about 10^-4 s⁻¹. Its calculated uptake is at least tenfold faster on W(110) by all 3 methods."}}, "run_times": {"about": "Measured hours of all the calculations that this pair draws on, most of which other records share. A card is a GPU.", "programs": ["dft", "dft", "PET-MAD-S 1.6.0", "simple-dftd3 1.7"], "r²SCAN+rVV10": {"core_hours": 1859.14}, "rev-vdW-DF2": {"core_hours": 162.46}, "optB88-vdW": {"core_hours": 169.34}, "HSE06-D3(BJ)": {"core_hours": 9.2, "card_hours": 0.04}, "ωB97M-V": {"core_hours": 22.89, "card_hours": 0.06}, "searches, and other runs": {"core_hours": 610.29, "card_hours": 0.22}}}